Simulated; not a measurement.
{"formula": "PdV3S6", "space_group": "P-1", "property": "plasma frequency and Fermi velocity", "method": {"name": "r²SCAN", "program": "The DFT code and BoltzTraP2 26.3.1", "known_error": "In our tests on 28 metals, its plasma frequencies missed the measured ones by 13% in the median and were mostly too high, most of all in the magnets Fe and FeSn, at 1.7 and 2.6 times the measured."}, "notes": ["BoltzTraP2 interpolated the bands from 2378 irreducible k-points. The sums over the Fermi surface are at 300 K, without spin–orbit coupling. The plasma frequency is Drude's, unscreened. All electrons are taken to have one mean free path λ, which isn't calculated. Correlations that make electrons heavier are left out.", "These are the figures of the magnetic order that is given, and can change much with that order.", "The remaining notes are on the crystal's structure and ground state.", "Without a U, r²SCAN can turn an insulating sulfide or selenide with moments into a metal, as r²SCAN did GaV₄S₈ in our tests, though most such metals had no gap in HSE06 either.", "r²SCAN can give a metal moments that are too large, or that the real one lacks, and can choose the wrong order."], "caution": "The crystal's structure or ground state is in some doubt; see the notes after the results.", "structure": {"cell": {"a": 5.839, "b": 5.797, "c": 6.628, "alpha": 89.98, "beta": 114.78, "gamma": 118.59}, "sites": [["Pd", "1a", 0, 0, 0], ["V", "1g", 0, 0.5, 0.5], ["V", "2i", 0.3654, 0.1978, 0.5217], ["S", "2i", 0.1423, 0.9038, 0.7308], ["S", "2i", 0.1765, 0.7614, 0.2615], ["S", "2i", 0.4845, 0.5776, 0.7453]], "relaxed_in": "r²SCAN", "starting_structure": "a calculated one from the Alexandria database"}, "values": {"plasma_frequency_eV": 1.16, "rms_fermi_velocity_1e5_m_per_s": 1.7, "resistivity_times_mean_free_path_1e-16_ohm_m2": 69.0, "lowest_plasma_frequency_eV": 0.84, "highest_plasma_frequency_eV": 1.38, "resistivity_times_mean_free_path_along_best_axis_1e-16_ohm_m2": 54.1, "resistivity_times_mean_free_path_along_worst_axis_1e-16_ohm_m2": 109}, "ground_state": {"method": "r²SCAN", "program": "dft", "energy_above_hull_meV_per_atom": 67, "magnetic_order": "antiferromagnetic", "kind_of_order_is_decided_in_this_method": false}, "notes_on_the_results": {"notes": ["The plasma frequency is 1.38 eV at 27° from [101], 1.20 at 17° from [1−10] and 0.84 at 12° from [11−1], with a root mean square of 1.16. On their own k-mesh, these sums have 0.31 states per eV and atom at the Fermi level.", "The resistivity times λ is 54.1 × 10⁻¹⁶ Ω m² at 26° from [101], 63.3 at 19° from [1−10] and 109 at 12° from [11−1], with a harmonic mean of 69.0.", "The remaining notes are on the crystal's structure and ground state.", "The magnetic order is undecided, since the lowest states are too close to rank with confidence.", "Against the structure on which the magnetic orders were first compared, the lowest one's relaxation strains the crystal by up to 2.1% and shifts atoms by up to 0.06 Å."]}, "run_times": {"this_property": ["r²SCAN single point with band energies, 12 runs (20 atoms, 288 k-points, spin-polarised): from 90 s (bands at 114 k-points) to 2.5 min (bands at 476 k-points) on 16 vCPUs (AMD EPYC), summing to 25 min.", "BoltzTraP2, band interpolation and Boltzmann transport, 4 runs (20 atoms, 16 bands): from 5 s (114 irreducible k-points) to 26 s (2,378 irreducible k-points) on 4 vCPUs, summing to 43 s.", "Together these used 6.6 vCPU-hours."]}}